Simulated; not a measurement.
{"formula": "Hf5Mn4Zn", "space_group": "P4/mmm", "property": "plasma frequency and Fermi velocity", "method": {"name": "r²SCAN", "program": "The DFT code and BoltzTraP2 26.3.1", "known_error": "In our tests on 28 metals, its plasma frequencies missed the measured ones by 13% in the median and were mostly too high, most of all in the magnets Fe and FeSn, at 1.7 and 2.6 times the measured."}, "notes": ["BoltzTraP2 interpolated the bands from 816 irreducible k-points. The sums over the Fermi surface are at 300 K, without spin–orbit coupling. The plasma frequency is Drude's, unscreened. All electrons are taken to have one mean free path λ, which isn't calculated. Correlations that make electrons heavier are left out.", "These are the figures of the magnetic order that is given, and can change much with that order.", "The remaining notes are on the crystal's structure and ground state.", "r²SCAN can give a metal moments that are too large, or that the real one lacks, and can choose the wrong order.", "r²SCAN's large moments on Mn made several metals' volumes over 5% too large in our tests."], "caution": "The crystal's structure or ground state is in some doubt; see the notes after the results.", "values": {"plasma_frequency_eV": 3.62, "rms_fermi_velocity_1e5_m_per_s": 3.14, "resistivity_times_mean_free_path_1e-16_ohm_m2": 13.1, "lowest_plasma_frequency_eV": 2.67, "highest_plasma_frequency_eV": 4.02, "resistivity_times_mean_free_path_along_best_axis_1e-16_ohm_m2": 10.7, "resistivity_times_mean_free_path_along_worst_axis_1e-16_ohm_m2": 23.6, "spin_polarisation_of_current_percent": 5}, "structure": {"cell": {"a": 3.19, "c": 16.803}, "sites": [["Hf", "1a", 0, 0, 0], ["Hf", "2g", 0, 0, 0.2147], ["Hf", "2g", 0, 0, 0.3951], ["Mn", "2h", 0.5, 0.5, 0.1083], ["Mn", "2h", 0.5, 0.5, 0.3064], ["Zn", "1d", 0.5, 0.5, 0.5]], "relaxed_in": "r²SCAN", "starting_structure": "a calculated one from the Alexandria database"}, "ground_state": {"method": "r²SCAN", "program": "dft", "energy_above_hull_meV_per_atom": 111, "magnetic_order": "ferromagnetic", "kind_of_order_is_decided_in_this_method": false}, "notes_on_the_results": {"notes": ["The plasma frequency is 4.02 eV in the ab plane and 2.67 along c, with a root mean square of 3.62.", "The resistivity times λ is 10.7 × 10⁻¹⁶ Ω m² in the ab plane and 23.6 along c, with a harmonic mean of 13.1.", "The mean plasma frequency is 2.63 eV for the majority spin and 2.49 eV for the minority spin, which add in squares. In these sums the two spins have 0.26 and 0.61 states per eV and atom, with root-mean-square velocities of 4.20 and 2.57 × 10⁵ m/s. With one relaxation time, the current's spin polarisation is 5%, in favour of the majority spin.", "The remaining notes are on the crystal's structure and ground state.", "The magnetic order is undecided, since the lowest states are too close to rank with confidence."]}, "run_times": {"this_property": ["r²SCAN single point with band energies, 8 runs (10 atoms, 512 k-points, spin-polarised): from 24 s (bands at 57 k-points) to 79 s (bands at 320 k-points) on 16 vCPUs, summing to 6.5 min.", "BoltzTraP2, band interpolation and Boltzmann transport, 4 runs (10 atoms, 21 bands): from 5 s (57 irreducible k-points) to 15 s (816 irreducible k-points) on 4 vCPUs (AMD EPYC), summing to 34 s.", "Together these used 1.8 vCPU-hours."]}}